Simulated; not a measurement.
{"formula": "BaZn2As2", "space_group": "Pnma", "property": "surface energy and band edges", "of": {"face": "(1 0 1)", "terminations": ["As, with Zn at 0.23 Å beneath it as cut", "As, with Zn at 0.18 Å beneath it as cut"]}, "method": {"name": "r²SCAN on a slab, with HSE06 for the band edges that are marked so", "program": "dft", "known_error": "In our tests on ten faces, ionisation energies were on average 0.4 eV off in HSE06 and 0.8 in r²SCAN, and up to 1.1 and 1.7 too low (MgO), and seven faces' affinities 0.3 and 0.4 eV off on average, and up to 0.9 and 1.2; the surface energy is untested."}, "notes": ["The cut breaks 11.1 Ba–As (3.28 to 3.60 Å) and 6.4 Zn–As (2.52 to 2.53 Å) bonds per nm², for the two new faces together.", "The slab's two sides differ, so its energy and stress are their means, and any pair of numbers is in the order of the terminations.", "The slab is bare and stoichiometric. A learned potential (PET-OMat) chose its cut and starting positions, from which r²SCAN relaxed it, with its middle held. A reconstruction may have been missed."], "caution": "Some of these results are doubtful; see the notes after them.", "values": {"mean_surface_energy_J_per_m2": 0.72, "ionisation_energy_eV": [4.16, 4.35], "electron_affinity_eV": [3.62, 3.8], "ionisation_energy_hse06_eV": [4.3, 4.49], "electron_affinity_hse06_eV": [3.52, 3.71], "mean_tensile_surface_stress_averaged_over_directions_N_per_m": 0.3, "outer_atoms_move_out_from_slab_middle_A": [{"As": 0.01}, {"As": 0.12}]}, "structure": {"cell": {"a": 10.032, "b": 4.246, "c": 10.874}, "sites": [["Ba", "4c", 0.247, 0.25, 0.3262], ["Zn", "4c", 0.048, 0.25, 0.6172], ["Zn", "4c", 0.099, 0.25, 0.0505], ["As", "4c", 0.3504, 0.25, 0.0399], ["As", "4c", 0.4788, 0.25, 0.6595]], "relaxed_in": "r²SCAN", "starting_structure": "a measured one from the Crystallography Open Database", "slab": {"atoms": 60, "thickness_A": 22.1, "surface_cell": {"a": 4.25, "b": 14.8, "gamma": 90.0}}}, "ground_state": {"method": "r²SCAN", "program": "dft", "energy_above_hull_meV_per_atom": 0, "magnetic_order": "none"}, "notes_on_the_results": {"notes": ["Another cut of this face, which the learned potential puts about as low or lower, wasn't calculated to the end or failed a check.", "The remaining notes are on the crystal's structure and ground state.", "Learned potentials relaxed some other structures of this formula and put them higher, and DFT didn't calculate them, so one may still be lower.", "At its size, the gap in r²SCAN is typically 20 to 40% too narrow, by our tests, and can be under half the real one."]}, "run_times": {"this_property": ["The learned potential PET-OMat, first guess at the structure, which DFT may not use (20 atoms): 11 s on 4 vCPUs (AMD EPYC).", "The learned potential PET-OMat, screening and relaxations of candidate slabs, 4 runs (at most 128 atoms): from 37 s (1 face) to 6.5 min (12 faces) on 16 vCPUs (AMD EPYC), summing to 11 min.", "r²SCAN relaxation in a fixed cell, 2 runs (20 atoms, 18 k-points, cell with vacuum, 5 steps): 48 to 65 s each on 4 vCPUs.", "r²SCAN single point, 4 runs (20 atoms): from 19 s (84 k-points) to 96 s (468 k-points) on 4 vCPUs, summing to 3.3 min.", "r²SCAN relaxation in a fixed cell, 6 runs (cell with vacuum): from 34 s (40 atoms, 18 k-points, 5 steps) to 2.2 min (60 atoms, 12 k-points, 6 steps) on 16 vCPUs (AMD EPYC), summing to 7.0 min.", "r²SCAN single point, 14 runs: from 17 s (40 atoms, 21 k-points, cell with vacuum) to 18 min (120 atoms, 49 k-points, cell with vacuum) on 16 vCPUs, summing to 37 min.", "r²SCAN single point, 5 runs: from 21 s (20 atoms, 8 k-points, cell with vacuum) to 50 s (40 atoms, 8 k-points, cell with vacuum) on 4 vCPUs (AMD EPYC), summing to 2.7 min.", "r²SCAN single point with band energies, 4 runs (bands at 21 k-points, cell with vacuum): from 44 s (40 atoms, 21 k-points) to 2.9 min (60 atoms, 14 k-points) on 16 vCPUs (AMD EPYC), summing to 7.0 min.", "r²SCAN single point with band energies, 2 runs (20 atoms, bands at 1 k-point): 23 s (32 k-points) and 27 s (63 k-points) on 4 vCPUs (AMD EPYC).", "HSE06 single point (20 atoms, 32 k-points): 18 s on 32 vCPUs (AMD EPYC).", "HSE06 single point, 4 runs (8 k-points, cell with vacuum): from 49 s (20 atoms) to 3.4 min (40 atoms) on 16 vCPUs (AMD EPYC), summing to 7.0 min.", "Together these used 19 vCPU-hours.", "These runs were for 6 cuts of its faces together."]}}